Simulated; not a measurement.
{"formula": "CaY2Rh2", "space_group": "P4/mbm", "property": "plasma frequency and Fermi velocity", "method": {"name": "r²SCAN", "program": "The DFT code and BoltzTraP2 26.3.1", "known_error": "In our tests on 28 metals, its plasma frequencies missed the measured ones by 13% in the median and were mostly too high, most of all in the magnets Fe and FeSn, at 1.7 and 2.6 times the measured."}, "notes": ["BoltzTraP2 interpolated the bands from 612 irreducible k-points. The sums over the Fermi surface are at 300 K, without spin–orbit coupling. The plasma frequency is Drude's, unscreened. All electrons are taken to have one mean free path λ, which isn't calculated. Correlations that make electrons heavier are left out."], "values": {"plasma_frequency_eV": 2.92, "rms_fermi_velocity_1e5_m_per_s": 3.43, "resistivity_times_mean_free_path_1e-16_ohm_m2": 22.3, "lowest_plasma_frequency_eV": 2.62, "highest_plasma_frequency_eV": 3.44, "resistivity_times_mean_free_path_along_best_axis_1e-16_ohm_m2": 16.6, "resistivity_times_mean_free_path_along_worst_axis_1e-16_ohm_m2": 26.9}, "structure": {"cell": {"a": 7.948, "c": 3.617}, "sites": [["Ca", "2a", 0, 0, 0], ["Y", "4h", 0.1501, 0.6501, 0.5], ["Rh", "4g", 0.3556, 0.8556, 0]], "relaxed_in": "r²SCAN", "starting_structure": "a calculated one from the Alexandria database"}, "ground_state": {"method": "r²SCAN", "program": "dft", "energy_above_hull_meV_per_atom": 74, "magnetic_order": "none"}, "notes_on_the_results": {"notes": ["The plasma frequency is 2.62 eV in the ab plane and 3.44 along c, with a root mean square of 2.92. On their own k-mesh, these sums have 0.63 states per eV and atom at the Fermi level.", "The resistivity times λ is 26.9 × 10⁻¹⁶ Ω m² in the ab plane and 16.6 along c, with a harmonic mean of 22.3."]}, "run_times": {"this_property": ["r²SCAN single point with band energies (10 atoms, 192 k-points, bands at 48 k-points): 20 s on 4 vCPUs (AMD EPYC).", "r²SCAN single point with band energies, 6 runs (10 atoms, 192 k-points): from 10 s (bands at 100 k-points) to 21 s (bands at 612 k-points) on 16 vCPUs (AMD EPYC), summing to 91 s.", "BoltzTraP2, band interpolation and Boltzmann transport, 4 runs (10 atoms): from 4 s (7 bands, 48 irreducible k-points) to 8 s (8 bands, 612 irreducible k-points) on 4 vCPUs (AMD EPYC), summing to 21 s.", "Together these used 27 vCPU-minutes."]}}